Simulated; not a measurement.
{"series": "Sr on Si's site in different crystals, at a charge of −2, as a scatterer of heat", "what_changes": "the host, in order of its own conductivity", "about": "These values are gathered from the members' own records, and the series may have further members that aren't given here. A pair of members is compared in the methods that have both. The methods disagree on it if two put it in opposite orders, each by more than any stated margin, and it's otherwise too close to tell if one is within that margin. Signs are counted likewise. A percentage is null where the mean size is within the margin. Agreement between methods doesn't show that they're right.", "quantities": [{"quantity": "the thermal resistivity that 1e20 defects per cm³ add at 300 K, in m K/kW", "methods_and_checks": ["Each value is from VASP's force constants in that method, our T-matrix for one defect, and phono3py's Boltzmann equation, with our own sum over the three lowest branches. HSE06 and PBEsol take part of their force constants from r²SCAN, so the three aren't independent. Scattering by free carriers is left out, and for dopants that give them the measured added resistivity is typically four times r²SCAN's. For other impurities r²SCAN's is typically off by a factor of 1.6, either way. Both missed our pass mark of 1.5. Defects nearly always lower the conductivity, so the tally of signs says little here."], "members": [{"member": "β-Si3N4", "note": "In r²SCAN the guest has moved 2.2 Å off the site of the Si that it replaces, so it isn't a plain substitution, and is more like an interstitial beside a vacancy. Our conductivity of pure β-Si3N4 is 1.5 to 2 times the measured one.", "r²SCAN": 9.62, "HSE06": 9.67, "PBEsol": 11.2}, {"member": "4H-SiC", "note": "It's at 2a (0, 0, 0).", "r²SCAN": 5.11, "HSE06": 5.06, "PBEsol": 5.41}], "agreement": {"all methods": {"on_each_member's_sign": {"agree": 2, "disagree": 0}, "on_each_pair's_order": {"agree": 1, "disagree": 0}}, "HSE06 against r²SCAN": {"on_each_member's_sign": {"agree": 2, "disagree": 0}, "on_each_pair's_order": {"agree": 1, "disagree": 0}, "mean_difference": 0.0, "mean_absolute_difference_as_percent_of_the_mean_size": 0.7, "mean_absolute_difference_in_changes_between_members_as_percent_of_their_mean_size": 2.2}, "PBEsol against r²SCAN": {"on_each_member's_sign": {"agree": 2, "disagree": 0}, "on_each_pair's_order": {"agree": 1, "disagree": 0}, "mean_difference": 0.94, "mean_absolute_difference_as_percent_of_the_mean_size": 12.8, "mean_absolute_difference_in_changes_between_members_as_percent_of_their_mean_size": 28.4}}}, {"quantity": "the fall in the conductivity, as a mean over directions, at 300 K with 1e20 defects per cm³, in per cent", "methods_and_checks": ["Each value is from VASP's force constants in that method, our T-matrix for one defect, and phono3py's Boltzmann equation, with our own sum over the three lowest branches. HSE06 and PBEsol take part of their force constants from r²SCAN, so the three aren't independent. Scattering by free carriers is left out, and for dopants that give them the measured added resistivity is typically four times r²SCAN's. For other impurities r²SCAN's is typically off by a factor of 1.6, either way. Both missed our pass mark of 1.5. Defects nearly always lower the conductivity, so the tally of signs says little here."], "members": [{"member": "β-Si3N4", "note": "In r²SCAN the guest has moved 2.2 Å off the site of the Si that it replaces, so it isn't a plain substitution, and is more like an interstitial beside a vacancy. Our conductivity of pure β-Si3N4 is 1.5 to 2 times the measured one.", "r²SCAN": 66.7, "HSE06": 66.7, "PBEsol": 64.9}, {"member": "4H-SiC", "note": "It's at 2a (0, 0, 0).", "r²SCAN": 67.8, "HSE06": 69.6, "PBEsol": 69.2}], "agreement": {"margin": 1.0, "all methods": {"on_each_member's_sign": {"agree": 2, "disagree": 0}, "on_each_pair's_order": {"agree": 1, "disagree": 0}}, "HSE06 against r²SCAN": {"on_each_member's_sign": {"agree": 2, "disagree": 0}, "on_each_pair's_order": {"agree": 1, "disagree": 0}, "mean_difference": 0.9, "mean_absolute_difference_as_percent_of_the_mean_size": 1.3, "mean_absolute_difference_in_changes_between_members_as_percent_of_their_mean_size": 163.6}, "PBEsol against r²SCAN": {"on_each_member's_sign": {"agree": 2, "disagree": 0}, "on_each_pair's_order": {"agree": 1, "disagree": 0}, "mean_difference": -0.2, "mean_absolute_difference_as_percent_of_the_mean_size": 2.4, "mean_absolute_difference_in_changes_between_members_as_percent_of_their_mean_size": 290.9}}}, {"quantity": "the guest's mean stiffness against being moved alone, as a change in per cent from that of the atom that it replaces", "methods_and_checks": ["Each value is from VASP's force constants in that method, our T-matrix for one defect, and phono3py's Boltzmann equation, with our own sum over the three lowest branches. HSE06 and PBEsol take part of their force constants from r²SCAN, so the three aren't independent. Scattering by free carriers is left out, and for dopants that give them the measured added resistivity is typically four times r²SCAN's. For other impurities r²SCAN's is typically off by a factor of 1.6, either way. Both missed our pass mark of 1.5."], "members": [{"member": "β-Si3N4", "note": "In r²SCAN the guest has moved 2.2 Å off the site of the Si that it replaces, so it isn't a plain substitution, and is more like an interstitial beside a vacancy. Our conductivity of pure β-Si3N4 is 1.5 to 2 times the measured one.", "r²SCAN": -64.0, "HSE06": -65.0, "PBEsol": -65.0}, {"member": "4H-SiC", "note": "It's at 2a (0, 0, 0).", "r²SCAN": -32.0, "HSE06": -33.0, "PBEsol": -33.0}], "agreement": {"margin": 2.0, "all methods": {"on_each_member's_sign": {"agree": 2, "disagree": 0}, "on_each_pair's_order": {"agree": 1, "disagree": 0}}, "HSE06 against r²SCAN": {"on_each_member's_sign": {"agree": 2, "disagree": 0}, "on_each_pair's_order": {"agree": 1, "disagree": 0}, "mean_difference": -1.0, "mean_absolute_difference_as_percent_of_the_mean_size": 2.1, "mean_absolute_difference_in_changes_between_members_as_percent_of_their_mean_size": 0.0}, "PBEsol against r²SCAN": {"on_each_member's_sign": {"agree": 2, "disagree": 0}, "on_each_pair's_order": {"agree": 1, "disagree": 0}, "mean_difference": -1.0, "mean_absolute_difference_as_percent_of_the_mean_size": 2.1, "mean_absolute_difference_in_changes_between_members_as_percent_of_their_mean_size": 0.0}}}]}